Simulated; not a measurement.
{"formula": "Tl3Mg2PaTe6", "space_group": "C2/m", "property": "electric field gradients and quadrupole couplings", "method": {"name": "r²SCAN+rVV10", "program": "dft", "known_error": "In our tests on 74 crystals, 83 quadrupole couplings of various elements lay typically 10% from the measured ones, and within 25% four times in five, though small ones can be far off."}, "notes": ["The gradients are for atoms at rest. Vzz is the tensor's principal value of largest size. A coupling is the size of eQVzz/h, for the isotope's tabulated quadrupole moment Q (Stone, IAEA, INDC(NDS)-0833, 2021). A site's number counts its element's sites in the structure's order. The gradients are calculated with harder PAW data than usual, which can change the gradients at elements other than Pa by about a tenth.", "Spin–orbit coupling is left out, which can move the gradients at and beside Tl, Pa and Te. In our tests it moved some heavy elements' by next to nothing, and Bi's in Bi₂Se₃ by over half.", "The remaining notes are on the crystal's structure and ground state.", "Few compounds of Pa have been made, so a missing competing phase is likelier than usual.", "Without spin–orbit coupling, a narrow gap in r²SCAN+rVV10 of a compound of Sb, Te, Hg or Tl can be too wide as well as too narrow.", "With spin–orbit coupling a gap in r²SCAN+rVV10 is usually too narrow, so it needn't be nearer the real one than the gap without."], "caution": "Some of these results are doubtful; see the notes after them.", "values": {"sites": {"Tl1": {"Vzz_1e21_V_per_m2": -4.57, "asymmetry": 0.89}, "Tl2": {"Vzz_1e21_V_per_m2": -4.47, "asymmetry": 0.43}, "Mg": {"Vzz_1e21_V_per_m2": -0.08, "asymmetry": 0.34, "isotope": "25Mg", "quadrupole_coupling_size_MHz": 0.387, "highest_NQR_line_MHz": 0.114}, "Pa": {"Vzz_1e21_V_per_m2": -1.25, "asymmetry": 0.98}, "Te1": {"Vzz_1e21_V_per_m2": -8.61, "asymmetry": 0.81}, "Te2": {"Vzz_1e21_V_per_m2": -8.75, "asymmetry": 0.73}}}, "structure": {"cell": {"a": 7.432, "b": 12.876, "c": 8.484, "beta": 106.94}, "sites": [["Tl", "2a", 0, 0, 0], ["Tl", "4g", 0, 0.335, 0], ["Mg", "4h", 0, 0.1671, 0.5], ["Pa", "2d", 0, 0.5, 0.5], ["Te", "4i", 0.2357, 0, 0.7096], ["Te", "8j", 0.2367, 0.3332, 0.7088]], "relaxed_in": "r²SCAN+rVV10", "starting_structure": "a calculated one from the Alexandria database"}, "ground_state": {"method": "r²SCAN+rVV10", "program": "dft", "energy_above_hull_meV_per_atom": 0, "magnetic_order": "none"}, "notes_on_the_results": {"notes": ["Where the asymmetry is near 1, Vzz's sign and axis say little."]}, "run_times": {"this_property": ["r²SCAN+rVV10 single point with electric field gradients (12 atoms, 100 k-points, 800 eV cutoff): 88 s on 16 vCPUs (Intel Xeon)."]}}